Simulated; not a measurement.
{"formula": "Sr2PdRhO6", "space_group": "C2/m", "property": "orbital make-up of the electronic states", "method": {"name": "r²SCAN, with Löwdin's projections of the states", "program": "our DFT code", "known_error": "In our tests on 61 crystals, our DFT code and VASP agreed within 0.05 eV on a centre and 1 point on a share nine times in ten, but another choice of orbitals often changes a share by 10 to 60% of itself, and typically moves a centre by 0.1 eV, or by 0.3 for an early metal's d and 0.7 for a metal's p."}, "notes": ["Our DFT code projects the states on free atoms' orbitals, made orthogonal by Löwdin's method, and our own script averages over energy, so counts and shares are approximate.", "A shell's centre is the mean energy of the middle 80% of its filled states, over all its element's atoms, and its marks are the means around their 10% and 90% points. Its count includes its share of the bonds, so a formally empty shell has one too.", "What a shell has below the lowest energy that is counted, as in the 2s bands of N, O and F, is left out, so its count can be short.", "Energies are from the Fermi level, and states are counted down to −12 eV. A shell may have gaps between its marks, so its centre is a mean and needn't be a level. Weight in a distant band can pull a mark far out, and the centre too.", "Densities of states are of both spins, and are converged to about 5%, except beside narrow peaks and in dips. Those at the Fermi level are averaged over about 0.1 eV, so beside a steep edge they take in its tail.", "The rest of the states lies in shells that aren't named, such as most elements' outer s, or in no orbital, as between the atoms. Most metals' empty p shells aren't projected on, so their neighbours' counts and shares take in part of that weight.", "The empty d shell of Sr is projected on for the shares, and not for the counts.", "The d shell of Sr is wide enough to take in part of the neighbours' states, so its weight at the Fermi level can be too high.", "The remaining notes are on the crystal's structure and ground state.", "Without a U, r²SCAN can turn an insulating oxide or halide with moments into a metal.", "r²SCAN can give a metal moments that are too large, or that the real one lacks, and can choose the wrong order."], "caution": "The crystal's structure or ground state is in some doubt; see the notes after the results.", "values": {"filled_shells": {"Pd 4d": {"electrons_per_atom": 8.4, "centre_eV": -2.68, "lower_mark_eV": -5.6, "upper_mark_eV": -0.6}, "Rh 4d": {"electrons_per_atom": 6.6, "centre_eV": -4.72, "lower_mark_eV": -6.6, "upper_mark_eV": -1.1}, "O 2p": {"electrons_per_atom": 5.0, "centre_eV": -3.01, "lower_mark_eV": -5.9, "upper_mark_eV": -0.9}}, "states_at_the_fermi_level_per_eV_per_atom": 0.19, "mean_states_per_eV_per_atom_in_ranges_from_the_fermi_level": {"−1.5 to 0 eV": 0.72, "−0.3 to 0 eV": 0.18, "0 to 0.3 eV": 0.28, "0 to 1.5 eV": 0.22}, "shares_at_the_fermi_level_percent": {"O 2p": 50, "Pd 4d": 23, "Rh 4d": 20, "Sr 4d": 4, "the rest": 3}, "states_at_the_fermi_level_per_eV_per_atom_of_its_element": {"Sr 4d": 0.04, "Pd 4d": 0.43, "Rh 4d": 0.37, "O 2p": 0.16}}, "structure": {"cell": {"a": 10.504, "b": 5.391, "c": 5.056, "beta": 110.18}, "sites": [["Sr", "4i", 0.2285, 0, 0.7101], ["Pd", "2a", 0, 0, 0], ["Rh", "2d", 0, 0.5, 0.5], ["O", "4i", 0.325, 0, 0.2284], ["O", "8j", 0.0721, 0.2469, 0.3043]], "relaxed_in": "r²SCAN", "starting_structure": "a calculated one from the Alexandria database"}, "ground_state": {"method": "r²SCAN", "program": "our DFT code", "energy_above_hull_meV_per_atom": 78, "magnetic_order": "ferromagnetic", "kind_of_order_is_decided_in_this_method": false}, "notes_on_the_results": {"notes": ["Within 1.5 eV of the Fermi level the density of states, per eV and atom and averaged over about 0.1 eV, is highest (1.14) at −1.15 eV. Unaveraged, it is under 0.002, as in a gap or a very light band, from about +0.79 to +1.14 eV.", "The remaining notes are on the crystal's structure and ground state.", "The magnetic order is undecided, since the lowest states are too close to rank with confidence.", "The ground state leaves out spin–orbit coupling, which is strong on Rh, and can change or remove the moments, and with them the order and any gap."]}, "run_times": {"this_property": ["Our DFT code, r²SCAN single point with density of states, 2 runs (10 atoms, 8×8×8 k-mesh, 14×14×14 k-mesh for the density of states, spin-polarised): 65 s to 2.0 min each on 16 vCPUs.", "Of these, the runs added for the analysis of the shells (methods run: r²SCAN) used 32 vCPU-minutes.", "Of these, the runs added for the analysis of the Fermi level (methods run: r²SCAN) used 17 vCPU-minutes.", "A calculation may also rest on runs that weren't added for it."]}}